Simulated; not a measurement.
{"film": "Ni2Si", "face": "δ-Ni₂Si(100)", "precursor": "Ni(CH2CHCH2)Cp", "co_reactants": ["SiH3N(CH3)2"], "abbreviations": {"CpH": "cyclopentadiene, C5H6", "Cp": "cyclopentadienyl, C5H5"}, "about": "A calculated cycle of thermal atomic layer deposition (ALD), in growth on one face of the film itself, so it says nothing of nucleation on another material. Its values are calculated, and use a measurement only where they say so. The precursor and the process may never have been tried, and volatility wasn't calculated. * marks an adsorbed species, (g) a gas and (s) a solid. Formulas show which atoms are joined, and no multiple bonds.", "caveat": "In rev-vdW-DF2's tests of this slab with Cl, CO and an adatom, a finer k-mesh than the energies' moved an energy of adsorption by up to 0.007 eV (0.5%), a wider cell (where the site was the same) by 0.009 eV (0.7%), and more held layers by 0.07 eV (5.0%), where the percentages are of those energies' mean size. The film is taken to be this form of the crystal, though it may grow in another, or be amorphous.", "series": ["Thermal ALD on δ-Ni₂Si(100) with SiH3N(CH3)2, in which the metal's precursor changes", "Thermal ALD on δ-Ni₂Si(100) from Ni(CH2CHCH2)Cp, in which the co-reactant changes", "Thermal ALD from Ni(CH2CHCH2)Cp and SiH3N(CH3)2, in which the film or its face changes"], "conditions": "Ni(CH2CHCH2)Cp at 10 Pa for 2 s, then SiH3N(CH3)2 at 100 Pa for 10 s, each followed by 5 s in vacuum.", "method": {"slab": "The slab was cut from the crystal at rev-vdW-DF2's lattice (a = 5.016, b = 3.715, c = 7.040 Å), and is 6.9 Å thick, with its lowest 44% of atoms held and Ni outermost. In rev-vdW-DF2 it had the lowest surface energy, by only 1 to 3%, of 57 endings of 9 low-index faces that aren't polar, each in its smallest cell, at chemical potentials midway between those of the film's equilibria with its two neighbouring solids.", "dft": "Plane-wave PAW DFT in our DFT code. Each adsorbed fragment and each step was calculated alone on a slab about 11 to 14 Å wide. Learned potentials proposed poses and paths, and rev-vdW-DF2 gave the structures and the adsorbates' harmonic vibrations. r²SCAN+rVV10, optB88-vdW and RPBE are single points on those. optB88-vdW is close kin to rev-vdW-DF2, so their agreement shows little. RPBE has no dispersion, and can leave a molecule unbound on those structures, which acts as a false barrier to its landing, so its kinetics means little for bulky precursors.", "network": "The steps were listed by rule: the loss of each ligand, the scissions of small fragments, chosen transfers of H and of ligands, and the ways to volatile products. A step outside that list may be faster. A metal complex or silane that any of our cycles doses is taken only in the pose in which it lands, even where a step makes it on the face. Some have a form that is lower by 0.2 to about 2 eV, so such a step can be far too slow. A larger ligand breaks down only by the one or two routes that a rough search with the learned potential PET-MAD found easiest, and takes H in one order. That choice matters: for one Ru precursor, adding other cycles' carbon fragments cut the growth 7 to 600 times, and the precursor's own deposition thousands of times.", "rates": "Harmonic transition-state theory, on the adsorbates' own modes less a saddle's lowest, with those under 50 cm⁻¹ raised to that, and ideal gases with their full entropy. There's no tunnelling, and equivalent paths count once. Diffusion and a molecule's landing in its adsorbed state are assumed to have no barrier. An atom joins or leaves a solid, with no barrier, as a bare adatom. On a flat face a lone one usually lies well above the solid, so the last ligand may leave more easily at a real step or island. A metal atom can also do so with one of the face's O, as at a kink, and in a further run with one halogen. Either can give etching, which may or may not be real. Where DFT's layers of a compound film's own elements, or of Al or Zn, gather into islands, atoms also pass straight between those and the solids, which can speed etching as well as growth, though a step's values are a lone adatom's. Other atoms first have to leave theirs.", "simulation": "Our own mean-field rate equations, with 15 sites a nm² and nothing fitted to measurements, ran from the clean face for up to 100 cycles. Residues can go on building up for thousands, so even a growth that isn't marked as still changing may later fall, or stop. By-products never return, one with a metal, Si or B but no C or H leaves no faster than its vapour pressure in that functional allows (where it isn't also a reactant, and the calculated solids and 100 Pa of O2 can make it up; RPBE's is often many powers of ten above the others', and can give false etching), and the face keeps its structure. In a cycle, residues stay on top and block the face, and a solid that their chemical potentials favour is only noted. The precursor was also run by itself, on the steps that all its cycles on this face share, and once more with its metal's carbides, nitrides, oxides and phosphides free to grow and one atomic layer of the film within reach. Any carbon of its own can also become graphite, with no barrier, in a third such run, and in no other. In those three its own O, and its N except on a nitride, are crowded as its other fragments are. No other solid has a surface of its own, so the model can miss the growth of an oxide that ends a real window. The cycles ended sooner only where they repeated exactly, or were very slow to integrate. Any others are marked as still changing if their deposit varied by over 5% plus 0.005 atoms a nm² in the last 30, unless they swing. A swing's mean can depend on the time steps. The metal and each calculated compound of the film's two elements can grow, with no barrier to nucleation or to mixing, though a bare metal atom reaches a compound only through its pure solid, and one atomic layer of the earlier film can react in each cycle, or in the whole of a reactant's run by itself. Many windows rest on that depth. Si or B that nothing takes up stays adsorbed, so its dose limits itself by assumption. Bare foreign adatoms that are under 1e-20 a site name no solid, unless the face also holds islands of them, or bare carbon chains.", "crowding": "A fragment's binding weakens as in DFT's layers of it, or of one with the same two or more atoms other than H, and steeply beyond the densest, which a small cell can make too sharp for a large ligand. Any other, and NH3, is raised by the layer's spreading pressure times its van der Waals footprint, and if it's volatile by at most its binding. Any attraction in DFT's layers is left out, unless single atoms gather into islands. A gas with a calculated vapour pressure counts as volatile above 1e-4 Pa, a sharp switch that can itself start or stop the growth. Only this cycle's own layers lend their curves, so another cycle on this face may crowd the same fragment differently. A molecule that may lie on top of the layer takes almost no room, so one that evaporates slowly can pile up past a layer. A metal complex's saddle is raised as its reactants are, and any other by the mean of its two sides. There are no hydrogen bonds between unlike species, so NH3 and H2O are hindered too much. In 5678 of our rev-vdW-DF2 calculations of a fragment or a saddle in a layer of another, made after this rule was chosen, the mean rise was 0.52 eV, and 0.80 eV by this rule, whose mean error was 0.50 eV (77% of the rises' mean size). 40% of those layers were of O, CO, Cl or F, and 75% on pure metals. A full layer can jam, since a step's products need their whole size in it, which can give a false lack of growth. Growth can be very sensitive to those sizes: making one residue 7% smaller cut one cycle's a hundredfold, and giving fragments that differ only in H their own sizes, in place of one, moved some onsets by over 200 K, in several functionals alike. The model also assumes that H crowds only H, that bare metal atoms crowd only each other, that a co-reactant's own O, N, halogen, Si, B, Al or Zn species crowd only each other (but for O beside a halide or oxide precursor), and that all the rest crowd each other. In DFT's layers those groups do crowd each other. The assumption stands in for a real layer's defects and for reactions on top of it, so the groups' amounts can add up to more than a real face holds. One further run has a single group. Where a layer was calculated in two cells, and its lone fragment binds more strongly in the wider one than in the narrower, that gain is left out, as is any smaller repulsion."}, "checks_against_measurements": ["This model missed our pass mark against published processes (70% of each outcome right, and temperatures within 50 K, better than guessing their median and 75% in order). So did an earlier version, whose cases guided its changes. It ran at its own doses, on flat faces, and is fitted to no case, but wasn't built blind to any. Growth counted, self-limited or not, at any temperature that the paper tried, unless one foreign solid stayed favoured. The figures are rev-vdW-DF2's. Its new cases are too few for a pass. Of 6 processes that grew the metal, it grew it in 3, but all of those are just old cases with one more dose. In 6 that grew an oxide or a nitride, it grew no metal, but nothing else either. For 7 precursors, its temperatures of decomposition were a mean 219 K from the published ones (42% of the absolute temperature; +162 K with its sign), or 120 K (23%; +40 K) if their carbon can become graphite, against 85 K for guessing their median. Many of the published ones are only upper bounds, and one is disputed. On the old cases, which are no test of the changes, it grew the metal in 19 of the 24 that did (RPBE in 4, and rev-vdW-DF2 in 2 if every adsorbate crowds every other), and wrongly in 3 of the 11 that didn't. It was off by 78 K (16%; +58 K) in 18 lowest reported temperatures of growth, against 47 K for guessing, and by 267 K (50%; +255 K) in 8 of decomposition, or 126 K (24%; +37 K) with graphite, against 86 K. Temperatures outside 50 to 650 °C count as those ends, and without graphite 9 of the 15 precursors didn't decompose below 650 °C. Most of the processes that grew the metal burn the ligands of Ru, Rh or Ir, and none confirms the model's growth from a chloride, or of a silicide or an aluminide.", "Against the tabulated enthalpies of 26 whole reactions of 12 precursors (halides, carbonyls and RuO₄), for each molecule of precursor, the mean absolute error was 1.57 eV (47% of the mean size) in rev-vdW-DF2, 1.59 (47%) in r²SCAN+rVV10, 1.94 (57%) in optB88-vdW and 1.76 (52%) in RPBE. Every one was too far uphill in every method, so the methods' spread doesn't show this error. VASP repeated three of them in all but RPBE, and was a further 0.05 to 0.36 eV uphill (2% to 13% of the error). In rev-vdW-DF2, 93 differences between them of over 0.3 eV (5.1 on average) were 15% off, and 95% had the right sign. So rev-vdW-DF2 missed our pass mark (0.5 eV and 15%). For 3 that burn two precursors' ligands, the mean absolute error was 5.53 eV (8.9% of the mean size) in rev-vdW-DF2, 4.46 (7.1%) in r²SCAN+rVV10, 5.67 (9.1%) in optB88-vdW and 4.88 (7.8%) in RPBE. So rev-vdW-DF2 missed our pass mark (the same).", "Against 15 barriers of small molecules on Ru, Rh, Ir and NiAl, derived from measurements (three are those of functionals that match molecular beams, one of them RPBE), the mean absolute error was 0.41 eV (46% of the mean size) in rev-vdW-DF2, 0.50 (55%) in r²SCAN+rVV10, 0.35 (39%) in optB88-vdW and 0.16 (18%) in RPBE. On average rev-vdW-DF2 put the 7 from the gas 0.56 eV (77%) too low, the 5 splittings on the surface 0.29 eV (31%) too low and the 3 recombinations 0.28 eV (22%) too high. In rev-vdW-DF2, 29 differences between them of over 0.2 eV (0.87 on average) were 58% off, and 86% had the right sign. So rev-vdW-DF2 missed our pass mark (0.2 eV and 25%, with differences under 50% off and 85% right in sign). RPBE met it. Trends between faces are barely tested. No measured case had a halogen, a precursor or a large ligand, or was on Mo or a silicide.", "Against 9 binding energies of H, O and small molecules on Ru, Rh and Ir, derived from measurements, the mean absolute error was 0.33 eV (29% of the mean size) in rev-vdW-DF2, 0.49 (43%) in r²SCAN+rVV10, 0.33 (29%) in optB88-vdW and 0.29 (25%) in RPBE. In rev-vdW-DF2, all of them were too strong. RPBE's error is mostly that of NH₃ and two alkanes, which it binds too weakly or not at all. In rev-vdW-DF2, 7 differences between them of over 0.2 eV (0.61 on average) were 25% off, and 100% had the right sign. So rev-vdW-DF2 missed our pass mark (0.2 eV and 25%, with differences under 50% off and 85% right in sign). Trends between faces are barely tested. No measured case had a halogen, a precursor or a large ligand, or was on Mo or a compound."], "this_network": {"fragments": 92, "steps": {"with a saddle": 142, "with no saddle on their lowest proposed path": 1, "with an estimated top": 1}, "layers": 18}, "how_steps_are_given": "Each functional's list is the reaction energy and the barrier (electronic, in eV), and log10 of the rate constant per second at 200, 300 and 400 °C. All are for the bare face, and count from reactants that lie apart, so crowding changes them. A rate is the constant times each reactant's coverage, and a landing's is for one site at its dose's pressure. The bonds and the prefactor are rev-vdW-DF2's, and the prefactor goes with the electronic barrier at 300 °C. The lists of fastest steps rank only scissions, chosen transfers and desorption, and not additions or most other reverse steps, which may be faster.", "cycle": {"simulation": "rev-vdW-DF2's at 525 °C", "outcome": "self-limited growth, off the film's composition, with solid C favoured", "its last cycle's balance for each Ni atom, to two figures, without traces but with side reactions, which an endless supply of gas can make huge": "Ni(CH2CHCH2)Cp(g) + 2 SiH3N(CH3)2(g) → NiSi2(s) + 2 CH3NCH2(g) + 4 C2H2(g) + 5 H2(g)", "route": "One closed route along that cycle's net flows, for one unit of NiSi2. Others run beside it, so its net reaction needn't be the balance.", "net": {"reaction": "Ni(CH2CHCH2)Cp(g) + 2 SiH3N(CH3)2(g) → NiSi2(s) + 2 CH3NCH2(g) + 4 C2H2(g) + 5 H2(g)", "electronic energy, and free energy at 200, 300 and 400 °C with each gas at 1 bar, in eV": {"rev-vdW-DF2": [9.74, 3.51, 2.42, 1.31], "r²SCAN+rVV10": [10.57, 4.34, 3.24, 2.13], "optB88-vdW": [9.75, 3.52, 2.42, 1.31], "RPBE": [8.93, 2.7, 1.61, 0.5]}, "agreement": "The functionals agree on the sign at 300 °C, where they differ by up to 1.63 eV, or 67% of its mean size.", "by_other_methods": {"about": "Enthalpy at 298 K, partly from measurement. The gases and the solid's free atoms are in each method, in Gaussians, with rev-vdW-DF2's vibrations. The atoms condense by their elements' measured enthalpies of sublimation (CRC Handbook, 2000), and a compound forms from its elements in rev-vdW-DF2. It has no spin–orbit coupling, whose lowering of a heavy atom would put deposition further downhill. No rate or simulation uses it. Against the tabulated enthalpies of 12 reductions of gaseous halides and oxides by H₂, the mean absolute error was 0.46 eV (20% of the mean size) in ωB97M-V, 0.55 (23%) in ωB97M(2) and 0.35 (15%) in CCSD(T). So ωB97M-V missed our pass mark (0.5 eV and 15%). On the 26 reactions by which the slabs' methods were checked, the mean absolute error was 0.72 eV (21% of the mean size) in ωB97M-V, 0.85 (25%) in ωB97M(2) and 0.32 (9.4%) in CCSD(T). On the 3 that burn ligands, the mean absolute error was 1.68 eV (2.7% of the mean size) in ωB97M-V, 1.68 (2.7%) in ωB97M(2) and 0.32 (2.1%) in CCSD(T) (on the 1 that gave a value). No scored case had Rh or Ir. The double hybrid ωB97M(2) can break down on Ni and Co complexes: it gives 4.0 eV for Ni(CO)4 → Ni + 4 CO, over twice CCSD(T)'s 1.9. No scored case had Co.", "enthalpy_at_25_°C_eV": {"CCSD(T)": 8.57, "ωB97M-V": 8.22, "ωB97M(2)": 9.99}}}, "doses": [{"dose": "Ni(CH2CHCH2)Cp", "sum": "Ni(CH2CHCH2)Cp(g) + C2* + 2 Si* → NiSi2(s) + 2 cyclo[CCCHCHCH]* + 2 H2(g)", "steps": [{"step": "Ni(CH2CHCH2)Cp(g) → Ni(CH2CHCH2)(Cp)*", "rev-vdW-DF2": [-3.25, 0.0, 3.8, 3.8, 3.7], "r²SCAN+rVV10": [-3.56, 0.0, 3.8, 3.8, 3.7], "optB88-vdW": [-3.1, 0.0, 3.8, 3.8, 3.7], "RPBE": [-1.29, 0.0, 3.8, 3.8, 3.7]}, {"step": "Ni(CH2CHCH2)(Cp)* → Ni(Cp)* + CH2CHCH2*", "rev-vdW-DF2": [-0.4, 0.18, 11.0, 11.3, 11.6], "r²SCAN+rVV10": [-0.34, 0.22, 10.6, 11.0, 11.3], "optB88-vdW": [-0.49, 0.14, 11.4, 11.7, 11.9], "RPBE": [-0.64, 0.14, 11.4, 11.6, 11.9], "bonds_at_the_saddle": "Ni–C 2.07 Å", "log10_prefactor": 12.9}, {"step": "Ni(Cp)* → Ni* + (Cp)*", "rev-vdW-DF2": [0.34, 0.6, 6.6, 7.8, 8.6], "r²SCAN+rVV10": [0.47, 0.65, 6.0, 7.3, 8.2], "optB88-vdW": [0.32, 0.58, 6.8, 7.9, 8.7], "RPBE": [0.31, 0.54, 7.2, 8.2, 9.0], "bonds_at_the_saddle": "Ni–C 2.86 Å", "log10_prefactor": 13.0}, {"step": "(Cp)* → cyclo[CCHCHCHCH]* + H*", "rev-vdW-DF2": [0.65, 1.02, 2.5, 4.3, 5.6], "r²SCAN+rVV10": [0.5, 0.87, 4.2, 5.7, 6.7], "optB88-vdW": [0.74, 1.11, 1.6, 3.5, 4.9], "RPBE": [0.62, 1.07, 2.0, 3.9, 5.2], "bonds_at_the_saddle": "C–H 1.82 Å", "log10_prefactor": 13.3}, {"step": "cyclo[CCHCHCHCH]* → cyclo[CCCHCHCH]* + H*", "rev-vdW-DF2": [0.2, 0.76, 6.9, 8.1, 8.9], "r²SCAN+rVV10": [0.19, 0.83, 6.1, 7.4, 8.3], "optB88-vdW": [0.21, 0.79, 6.6, 7.8, 8.7], "RPBE": [0.29, 0.81, 6.4, 7.7, 8.5], "bonds_at_the_saddle": "C–H 1.85 Å", "log10_prefactor": 14.8}, {"step": "CH2CHCH2* → CH2CHCH* + H*", "rev-vdW-DF2": [0.63, 0.92, 4.5, 5.9, 7.0], "r²SCAN+rVV10": [0.54, 0.92, 4.5, 5.9, 7.0], "optB88-vdW": [0.7, 0.98, 3.8, 5.3, 6.5], "RPBE": [0.73, 1.1, 2.5, 4.3, 5.6], "bonds_at_the_saddle": "C–H 1.99 Å", "log10_prefactor": 14.0}, {"step": "CH2CHCH* → CHCHCH* + H*", "rev-vdW-DF2": [0.05, 0.55, 8.5, 9.3, 9.8], "r²SCAN+rVV10": [-0.02, 0.56, 8.3, 9.1, 9.7], "optB88-vdW": [0.14, 0.6, 7.9, 8.8, 9.5], "RPBE": [0.14, 0.66, 7.2, 8.3, 9.0], "bonds_at_the_saddle": "C–H 1.71 Å", "log10_prefactor": 14.1}, {"step": "CHCHCH* + C2* → CHCHCHCC*", "rev-vdW-DF2": [-0.35, 0.98, 2.4, 4.2, 5.5], "r²SCAN+rVV10": [-0.33, 1.14, 0.7, 2.8, 4.3], "optB88-vdW": [-0.4, 0.94, 2.8, 4.5, 5.8], "RPBE": [-0.22, 1.0, 2.2, 4.0, 5.3], "bonds_at_the_saddle": "C–C 2.08 Å", "log10_prefactor": 12.8}, {"step": "CHCHCHCC* → cyclo[CCCHCHCH]*", "rev-vdW-DF2": [-0.79, 0.51, 7.8, 8.7, 9.3], "r²SCAN+rVV10": [-0.66, 0.66, 6.1, 7.3, 8.1], "optB88-vdW": [-0.82, 0.49, 7.9, 8.8, 9.4], "RPBE": [-0.89, 0.45, 8.3, 9.1, 9.7], "bonds_at_the_saddle": "C–C 2.10 Å", "log10_prefactor": 13.1}, {"step": "2 H* → H2*", "times": "2", "rev-vdW-DF2": [-0.04, 0.4, 9.3, 10.1, 10.7], "r²SCAN+rVV10": [-0.05, 0.37, 9.7, 10.4, 10.9], "optB88-vdW": [-0.09, 0.4, 9.4, 10.2, 10.7], "RPBE": [-0.01, 0.47, 8.7, 9.6, 10.2], "bonds_at_the_saddle": "H–H 1.59 Å", "log10_prefactor": 13.7}, {"step": "H2* → H2(g)", "times": "2", "rev-vdW-DF2": [0.58, 0.58, 9.0, 9.9, 10.6], "r²SCAN+rVV10": [0.73, 0.73, 7.4, 8.6, 9.5], "optB88-vdW": [0.52, 0.52, 9.7, 10.5, 11.1], "RPBE": [0.37, 0.37, 11.2, 11.7, 12.1], "log10_prefactor": 15.0}, {"step": "Ni* → Ni(s)", "reaction_energy_eV": {"rev-vdW-DF2": -0.06, "r²SCAN+rVV10": -0.2, "optB88-vdW": -0.02, "RPBE": 0.08}}, {"step": "1/2 Ni(s) + Si* → 1/2 NiSi2(s)", "times": "2", "reaction_energy_eV": {"rev-vdW-DF2": -0.05, "r²SCAN+rVV10": -0.16, "optB88-vdW": -0.03, "RPBE": 0.04}}]}, {"dose": "SiH3N(CH3)2", "sum": "2 SiH3N(CH3)2(g) + 2 cyclo[CCCHCHCH]* → 2 CH3NCH2(g) + 4 C2H2(g) + 3 H2(g) + C2* + 2 Si*", "steps": [{"step": "SiH3N(CH3)2(g) → SiH3N(CH3)2*", "times": "2", "rev-vdW-DF2": [-2.26, 0.0, 5.0, 4.9, 4.9], "r²SCAN+rVV10": [-2.56, 0.0, 5.0, 4.9, 4.9], "optB88-vdW": [-2.16, 0.0, 5.0, 4.9, 4.9], "RPBE": [-1.14, 0.0, 5.0, 4.9, 4.9]}, {"step": "SiH3N(CH3)2* → SiH2N(CH3)2* + H*", "times": "2", "rev-vdW-DF2": [-0.45, 0.16, 12.8, 13.0, 13.1], "r²SCAN+rVV10": [-0.59, 0.13, 13.0, 13.1, 13.1], "optB88-vdW": [-0.29, 0.18, 12.6, 12.8, 13.0], "RPBE": [-0.5, 0.07, 13.0, 13.1, 13.1], "bonds_at_the_saddle": "Si–H 2.03 Å", "log10_prefactor": 14.4}, {"step": "SiH2N(CH3)2* → SiHN(CH3)2* + H*", "times": "2", "rev-vdW-DF2": [0.24, 0.25, 11.1, 11.5, 11.8], "r²SCAN+rVV10": [0.31, 0.31, 10.3, 11.0, 11.4], "optB88-vdW": [0.25, 0.27, 10.9, 11.4, 11.7], "RPBE": [0.19, 0.21, 11.6, 11.9, 12.2], "bonds_at_the_saddle": "Si–H 2.30 Å", "log10_prefactor": 13.8}, {"step": "SiHN(CH3)2* → SiN(CH3)2* + H*", "times": "2", "rev-vdW-DF2": [0.23, 0.27, 10.9, 11.4, 11.7], "r²SCAN+rVV10": [0.28, 0.32, 10.4, 11.0, 11.4], "optB88-vdW": [0.25, 0.3, 10.6, 11.1, 11.5], "RPBE": [0.18, 0.22, 11.4, 11.8, 12.1], "bonds_at_the_saddle": "Si–H 2.37 Å", "log10_prefactor": 13.8}, {"step": "cyclo[CCCHCHCH]* → CHCHCHCC*", "times": "2", "rev-vdW-DF2": [0.79, 1.3, -0.2, 2.1, 3.8], "r²SCAN+rVV10": [0.66, 1.32, -0.5, 1.9, 3.6], "optB88-vdW": [0.82, 1.32, -0.4, 1.9, 3.6], "RPBE": [0.89, 1.35, -0.7, 1.7, 3.4], "bonds_at_the_saddle": "C–C 2.10 Å", "log10_prefactor": 13.5}, {"step": "SiN(CH3)2* → N(CH3)2* + Si*", "times": "2", "rev-vdW-DF2": [0.08, 0.84, 3.6, 5.1, 6.2], "r²SCAN+rVV10": [0.2, 0.92, 2.7, 4.3, 5.5], "optB88-vdW": [0.08, 0.84, 3.6, 5.1, 6.1], "RPBE": [0.29, 1.18, -0.1, 2.0, 3.6], "bonds_at_the_saddle": "N–Si 2.71 Å", "log10_prefactor": 12.5}, {"step": "CHCHCHCC* → CHCHCH* + C2*", "times": "2", "rev-vdW-DF2": [0.35, 1.33, -0.2, 2.1, 3.8], "r²SCAN+rVV10": [0.33, 1.47, -1.8, 0.8, 2.7], "optB88-vdW": [0.4, 1.34, -0.3, 2.0, 3.7], "RPBE": [0.22, 1.22, 0.9, 3.1, 4.6], "bonds_at_the_saddle": "C–C 2.08 Å", "log10_prefactor": 13.8}, {"step": "N(CH3)2* → CH3NCH2* + H*", "times": "2", "rev-vdW-DF2": [0.38, 0.81, 6.6, 7.8, 8.7], "r²SCAN+rVV10": [0.4, 0.86, 6.0, 7.4, 8.3], "optB88-vdW": [0.43, 0.85, 6.1, 7.5, 8.4], "RPBE": [0.11, 0.67, 8.0, 9.0, 9.7], "bonds_at_the_saddle": "C–H 1.65 Å", "log10_prefactor": 14.9}, {"step": "CH3NCH2* → CH3NCH2(g)", "times": "2", "rev-vdW-DF2": [1.5, 1.5, 1.5, 4.1, 5.9], "r²SCAN+rVV10": [1.66, 1.66, -0.2, 2.6, 4.6], "optB88-vdW": [1.52, 1.52, 1.3, 3.9, 5.7], "RPBE": [0.82, 0.82, 8.8, 10.0, 10.9], "log10_prefactor": 17.3}, {"step": "CHCHCH* → CHCHC* + H*", "times": "2", "rev-vdW-DF2": [0.21, 0.65, 7.5, 8.5, 9.3], "r²SCAN+rVV10": [0.17, 0.62, 7.8, 8.8, 9.4], "optB88-vdW": [0.32, 0.76, 6.3, 7.5, 8.4], "RPBE": [0.3, 0.79, 6.0, 7.2, 8.2], "bonds_at_the_saddle": "C–H 1.74 Å", "log10_prefactor": 14.2}, {"step": "CHCHC* → CHC* + CH*", "times": "2", "rev-vdW-DF2": [1.14, 1.95, -6.1, -2.6, -0.1], "r²SCAN+rVV10": [1.21, 1.99, -6.6, -3.0, -0.5], "optB88-vdW": [1.05, 1.92, -5.8, -2.3, 0.1], "RPBE": [1.13, 2.0, -6.6, -3.0, -0.5], "bonds_at_the_saddle": "C–C 2.08 Å", "log10_prefactor": 14.5}, {"step": "CH* → C* + H*", "times": "2", "rev-vdW-DF2": [0.66, 1.14, 2.7, 4.7, 6.0], "r²SCAN+rVV10": [0.6, 1.11, 3.1, 5.0, 6.3], "optB88-vdW": [0.8, 1.27, 1.4, 3.6, 5.1], "RPBE": [0.64, 1.18, 2.4, 4.4, 5.8], "bonds_at_the_saddle": "C–H 1.90 Å", "log10_prefactor": 14.7}, {"step": "2 C* → C2*", "rev-vdW-DF2": [-1.12, 1.1, 1.5, 3.5, 5.0], "r²SCAN+rVV10": [-0.98, 1.32, -0.9, 1.6, 3.3], "optB88-vdW": [-1.23, 1.04, 2.2, 4.1, 5.4], "RPBE": [-1.25, 1.0, 2.6, 4.4, 5.7], "bonds_at_the_saddle": "C–C 2.20 Å", "log10_prefactor": 13.2}, {"step": "C2* + H* → CHC*", "times": "2", "rev-vdW-DF2": [-0.34, 0.51, 7.5, 8.5, 9.2], "r²SCAN+rVV10": [-0.3, 0.52, 7.5, 8.4, 9.1], "optB88-vdW": [-0.47, 0.52, 7.4, 8.4, 9.1], "RPBE": [-0.39, 0.58, 6.8, 7.9, 8.7], "bonds_at_the_saddle": "C–H 1.72 Å", "log10_prefactor": 13.0}, {"step": "CHC* + H* → C2H2*", "times": "4", "rev-vdW-DF2": [-0.55, 0.5, 7.0, 7.9, 8.5], "r²SCAN+rVV10": [-0.6, 0.5, 6.9, 7.8, 8.5], "optB88-vdW": [-0.57, 0.58, 6.1, 7.2, 7.9], "RPBE": [-0.5, 0.65, 5.4, 6.6, 7.4], "bonds_at_the_saddle": "C–H 1.88 Å", "log10_prefactor": 12.3}, {"step": "C2H2* → C2H2(g)", "times": "4", "rev-vdW-DF2": [2.09, 2.09, -4.4, -0.6, 2.0], "r²SCAN+rVV10": [2.37, 2.37, -7.4, -3.2, -0.2], "optB88-vdW": [1.97, 1.97, -3.1, 0.4, 2.9], "RPBE": [1.43, 1.43, 2.6, 5.2, 6.9], "log10_prefactor": 17.7}, {"step": "2 H* → H2*", "times": "3", "values": "as above"}, {"step": "H2* → H2(g)", "times": "3", "values": "as above"}]}]}, "competing_reactions": {"fastest_steps_of_each_reactant_and_ligand": {"Ni(CH2CHCH2)(Cp)*": [{"step": "Ni(CH2CHCH2)(Cp)* → Ni(CH2CHCH2)* + (Cp)*", "rev-vdW-DF2": [-0.08, 0.27, 10.8, 11.3, 11.7], "r²SCAN+rVV10": [-0.08, 0.26, 11.0, 11.4, 11.7], "optB88-vdW": [-0.08, 0.28, 10.7, 11.2, 11.6], "RPBE": [-0.21, 0.19, 11.7, 12.1, 12.3], "bonds_at_the_saddle": "Ni–C 3.15 Å", "log10_prefactor": 13.7}, {"step": "Ni(CH2CHCH2)(Cp)* → Ni(Cp)* + CH2CHCH2*", "values": "as above"}, {"step": "Ni(CH2CHCH2)(Cp)* → Ni(CH2CHCH)(Cp)* + H*", "rev-vdW-DF2": [0.17, 0.45, 9.5, 10.0, 10.4], "r²SCAN+rVV10": [0.12, 0.44, 9.6, 10.1, 10.5], "optB88-vdW": [0.26, 0.53, 8.6, 9.3, 9.8], "RPBE": [0.23, 0.53, 8.6, 9.3, 9.8], "bonds_at_the_saddle": "C–H 1.66 Å", "log10_prefactor": 14.0}, {"step": "Ni(CH2CHCH2)(Cp)* → Ni(CH2CHCH2)Cp(g)", "rev-vdW-DF2": [3.25, 3.25, -15.7, -9.7, -5.5], "r²SCAN+rVV10": [3.56, 3.56, -19.0, -12.4, -7.8], "optB88-vdW": [3.1, 3.1, -14.1, -8.4, -4.4], "RPBE": [1.29, 1.29, 5.2, 7.6, 9.2], "log10_prefactor": 18.9}], "SiH3N(CH3)2*": [{"step": "SiH3N(CH3)2* → SiH2N(CH3)2* + H*", "values": "as above"}, {"step": "SiH3N(CH3)2* → N(CH3)2* + SiH3*", "rev-vdW-DF2": [-0.28, 0.89, 3.4, 5.1, 6.3], "r²SCAN+rVV10": [-0.41, 0.93, 3.0, 4.7, 6.0], "optB88-vdW": [-0.17, 0.89, 3.4, 5.1, 6.3], "RPBE": [-0.08, 1.05, 1.7, 3.7, 5.1], "bonds_at_the_saddle": "N–Si 2.17 Å", "log10_prefactor": 13.0}, {"step": "SiH3N(CH3)2* → SiH3N(CH3)2(g)", "rev-vdW-DF2": [2.26, 2.26, -4.7, -0.6, 2.3], "r²SCAN+rVV10": [2.56, 2.56, -7.9, -3.2, 0.0], "optB88-vdW": [2.16, 2.16, -3.6, 0.3, 3.0], "RPBE": [1.14, 1.14, 7.2, 9.2, 10.6], "log10_prefactor": 19.3}], "CH2CHCH2*": [{"step": "CH2CHCH2* → CH2CHCH* + H*", "values": "as above"}, {"step": "CH2CHCH2* → CH2CCH2* + H*", "rev-vdW-DF2": [0.74, 1.2, 1.6, 3.5, 4.9], "r²SCAN+rVV10": [0.72, 1.16, 2.0, 3.9, 5.2], "optB88-vdW": [0.85, 1.36, -0.1, 2.1, 3.7], "RPBE": [0.84, 1.43, -0.9, 1.5, 3.1], "bonds_at_the_saddle": "C–H 1.89 Å", "log10_prefactor": 14.1}, {"step": "CH2CHCH2* → CH2CH* + CH2*", "rev-vdW-DF2": [0.84, 1.21, 0.1, 2.2, 3.8], "r²SCAN+rVV10": [0.72, 1.18, 0.4, 2.5, 4.0], "optB88-vdW": [0.83, 1.28, -0.6, 1.6, 3.3], "RPBE": [0.9, 1.32, -1.1, 1.3, 2.9], "bonds_at_the_saddle": "C–C 2.10 Å", "log10_prefactor": 12.9}], "(Cp)*": [{"step": "(Cp)* → cyclo[CCHCHCHCH]* + H*", "values": "as above"}, {"step": "(Cp)* → CHCHCHCHCH*", "rev-vdW-DF2": [0.86, 1.07, 1.0, 2.9, 4.3], "r²SCAN+rVV10": [0.86, 1.11, 0.6, 2.6, 4.0], "optB88-vdW": [0.87, 1.1, 0.7, 2.7, 4.1], "RPBE": [0.92, 1.13, 0.4, 2.4, 3.9], "bonds_at_the_saddle": "C–C 2.09 Å", "log10_prefactor": 12.4}]}, "the_precursor_alone": {"about": "One dose and purge of the precursor on the clean face at 400 °C, in rev-vdW-DF2's simulation.", "gases_given_off_less_taken_up_per_nm2": {"H2(g)": 5.1, "Ni(CH2CHCH2)Cp(g)": -2.6, "CpH(g)": 0.13, "CH3CHCH2(g)": 0.086}, "left_on_each_nm2": {"CHCHC*": 2.2, "cyclo[CCCHCHCH]*": 1.6, "Ni*": 1.5, "cyclo[CH(Si)CHCHCHCH]*": 0.99}, "one_of_its_routes": "Ni(CH2CHCH2)Cp(g) → Ni* + cyclo[CCCHCHCH]* + CHCHC* + 5/2 H2(g)", "steps": [{"step": "Ni(CH2CHCH2)Cp(g) → Ni(CH2CHCH2)(Cp)*", "values": "as above"}, {"step": "Ni(CH2CHCH2)(Cp)* → Ni(CH2CHCH)(Cp)* + H*", "values": "as above"}, {"step": "Ni(CH2CHCH)(Cp)* → Ni(Cp)* + CH2CHCH*", "rev-vdW-DF2": [0.05, 0.38, 9.3, 10.0, 10.5], "r²SCAN+rVV10": [0.09, 0.4, 9.1, 9.9, 10.4], "optB88-vdW": [-0.05, 0.37, 9.4, 10.1, 10.6], "RPBE": [-0.13, 0.35, 9.7, 10.3, 10.8], "bonds_at_the_saddle": "Ni–C 2.66 Å", "log10_prefactor": 13.4}, {"step": "Ni(Cp)* → Ni(cyclo[CCHCHCHCH])* + H*", "rev-vdW-DF2": [0.58, 0.79, 6.1, 7.2, 8.1], "r²SCAN+rVV10": [0.54, 0.74, 6.5, 7.6, 8.4], "optB88-vdW": [0.72, 0.96, 4.2, 5.8, 6.8], "RPBE": [0.68, 0.96, 4.2, 5.7, 6.8], "bonds_at_the_saddle": "C–H 1.91 Å", "log10_prefactor": 14.2}, {"step": "Ni(cyclo[CCHCHCHCH])* → Ni* + cyclo[CCHCHCHCH]*", "rev-vdW-DF2": [0.41, 0.71, 4.7, 6.1, 7.0], "r²SCAN+rVV10": [0.43, 0.78, 4.0, 5.4, 6.5], "optB88-vdW": [0.34, 0.64, 5.4, 6.7, 7.5], "RPBE": [0.25, 0.64, 5.5, 6.7, 7.6], "bonds_at_the_saddle": "Ni–C 3.31 Å", "log10_prefactor": 12.3}, {"step": "cyclo[CCHCHCHCH]* → cyclo[CCCHCHCH]* + H*", "values": "as above"}, {"step": "CH2CHCH* → CHCHCH* + H*", "values": "as above"}, {"step": "CHCHCH* → CHCHC* + H*", "values": "as above"}, {"step": "2 H* → H2*", "times": "5/2", "values": "as above"}, {"step": "H2* → H2(g)", "times": "5/2", "values": "as above"}]}, "by_thermodynamics": {"about": "Each reactant's most favourable overall reaction by itself or with the film, whatever its rate, among the calculated solids and this network's gases, by rev-vdW-DF2's free energy at 300 °C.", "Ni(CH2CHCH2)Cp": {"reaction": "12/7 Ni2Si(s) + Ni(CH2CHCH2)Cp(g) → 1/7 Ni31Si12(s) + 11/2 C(s) + 5/2 CH4(g)", "electronic energy, and free energy at 200, 300 and 400 °C with each gas at 1 bar, in eV": {"rev-vdW-DF2": [-4.57, -5.32, -5.46, -5.59], "r²SCAN+rVV10": [-4.67, -5.41, -5.55, -5.68], "optB88-vdW": [-4.69, -5.43, -5.57, -5.7], "RPBE": [-3.77, -4.51, -4.65, -4.78]}, "agreement": "The functionals agree on the sign at 300 °C, where they differ by up to 0.92 eV, or 17% of its mean size."}, "SiH3N(CH3)2": {"reaction": "SiH3N(CH3)2(g) → 1/4 Si3N4(s) + 1/4 SiC(s) + H2(g) + 7/4 CH4(g)", "electronic energy, and free energy at 200, 300 and 400 °C with each gas at 1 bar, in eV": {"rev-vdW-DF2": [-2.97, -3.84, -4.0, -4.16], "r²SCAN+rVV10": [-3.24, -4.11, -4.27, -4.43], "optB88-vdW": [-3.0, -3.87, -4.04, -4.19], "RPBE": [-2.63, -3.5, -3.66, -3.82]}, "agreement": "The functionals agree on the sign at 300 °C, where they differ by up to 0.61 eV, or 15% of its mean size."}}, "decomposition_in_the_gas": {"method": "Single points in Gaussian bases in our DFT code, on PBE0-D3(BJ) structures, for the single steps that a search with the learned potential OrbMol-v2 found likeliest. Saddles have transition-state theory's rates, and bonds that break without one a ceiling, from rejoining at every collision. The rates are for 10 Pa of the vapour in 100 Pa of N2, and are forward ones alone, so less is lost where the products rejoin. Surfaces, chains and routes of several steps aren't counted, and can be far faster. Against 5 measured rates of silanes' and aluminium alkyls' eliminations at high pressure, the rates were off by a mean factor of 18.1 in ωB97M-V, 19.8 in PBE0-D3(BJ) and 86.0 in r²SCAN-D4. As free-energy barriers, in ωB97M-V, 8 differences between them of over 0.2 eV (0.68 on average) were 29% off, and 100% had the right sign. So ωB97M-V missed our pass mark (tenfold, with differences under 50% off and 85% right in sign). No transition metal's rate was checked, nor the slowing at low pressure. These rates aren't in the simulation.", "Ni(CH2CHCH2)Cp": {"fastest_at_400_°C": "Ni(CH2CHCH2)Cp → NiHCp + CH2CCH2", "doubts": ["Some of these results are doubtful; see the notes after them."], "log10 of a ceiling on the calculated channels' forward rate per second at 200, 300 and 400 °C": {"ωB97M-V": [-7.3, -2.6, 0.7], "PBE0-D3(BJ)": [-8.6, -3.6, -0.2], "r²SCAN-D4": [-12.4, -6.8, -2.9], "ωB97M(2)": [-23.1, -15.6, -10.4], "CCSD(T)": [-15.0, -8.9, -4.7]}, "notes_on_the_results": {"doubts": ["The fastest channel, Ni(CH2CHCH2)Cp → NiHCp + CH2CCH2, needs a change of spin, so its real rate may be lower by many powers of ten.", "ωB97M-V's energy of Ni(CH2CHCH2)Cp → NiHCp + CH2CCH2 is 70 kJ/mol below CCSD(T)'s 337 (both electronic), so the main value is unsure.", "The energy of Ni(CH2CHCH2)Cp → NiHCp + CH2CCH2 by ωB97M(2) lies 97 kJ/mol outside the other functionals' 267 to 313 (all electronic). Either side may be wrong."]}}, "SiH3N(CH3)2": {"fastest_at_400_°C": "SiH3N(CH3)2 → SiHN(CH3)2 + H2", "log10 of the calculated channels' forward rate per second at 200, 300 and 400 °C": {"ωB97M-V": [-14.8, -9.8, -6.3], "PBE0-D3(BJ)": [-13.4, -8.7, -5.3], "r²SCAN-D4": [-12.9, -8.3, -4.9], "ωB97M(2)": [-15.8, -10.6, -7.0], "CCSD(T)": [-15.0, -10.0, -6.5]}}}}, "simulated_growth": {"about": "Simulated every 25 °C. Growth is the metal's atoms a nm² in the last cycle, and counts from 0.15. It's unlimited, as in chemical vapour deposition, if it's over 30 or if a dose of the precursor by itself still deposits over a quarter as much after 200 to 1,900 s of it, on the shared steps, which lack any traps or routes that this cycle's add. That deposit may then still be changing, by tenfold or more. What one reactant deposits otherwise is named at about that share, and etching is a net loss of the metal. Such rates assume an endless supply of gas. Self-limited growth needn't be saturated, since the cycle may clear the residues that stop a reactant by itself. A window is where growth is self-limited, the metal's share of the deposit is within 9 at.% of the film's, the precursor doesn't go on depositing with its residues, and no foreign solid is named. One is named only if it's favoured at the end of every dose (in unlimited growth, of the precursor's), among the elements and the incomplete set of compounds, nearly all binary, that were calculated. The face also has to hold over one atom a nm² of each of its foreign elements, even if only in whole ligands, so a solid may be favoured within a window too. Of several, the one that gains most for each of its atoms is named, though another may be more stable. All four functionals put every checked deposition from a halide, a carbonyl or RuO4 too far uphill, by about half of its enthalpy's mean size, so a lack of growth, or etching, may be false even where they agree.", "doubt": "Any metal from the precursor by itself grows at this compound face's rates, though it would soon cover the face, so such growth may be false. As the precursor lands, a ligand already lets go of much of its hold on the metal, so its binding includes that, and its first barriers aren't those of the whole molecule. Whether a search finds such a form is partly chance, and can make similar precursors' binding differ by over 2 eV. The precursor's carbon has no sink in the model's main runs, so any that stays shuts the face, and limits the growth by assumption. A lack of deposition by the precursor alone, or a window's upper end, is therefore no sign that it's stable. In the other limit, if its carbon can also become graphite with no barrier, which may be too easy, the precursor alone first goes on depositing at 475 °C in rev-vdW-DF2. Only bare C atoms and chains become graphite, so any other fragments can jam the face, and delay that by over 100 K. Near or below the simulated amounts of Si*, DFT's layers rebuild the face or react, so their saturation is unsure, and a real face may go on reacting.", "rev-vdW-DF2": {"outcomes": {"50 to 500 °C": "no growth of Ni2Si, with solid C favoured", "525 to 650 °C": "self-limited growth, off the film's composition, with solid C favoured"}, "°C": [100, 150, 200, 250, 300, 350, 400], "Ni in a cycle": [0, 0, 0, 0, 0, 0, 0], "Si in a cycle": [0.0099, 0.0099, 0, 0, 0, 0, 0], "Ni from the precursor alone, with no sink for its carbon": [0.011, 0, 0, 0, 0, 0, 0], "Ni from the precursor alone, if its residues can form solids, and its carbon graphite, with no barrier": [0.011, 0, 0, 0, 0, 0, 0.0099], "still_changing_in_the_last_cycle": "100 °C", "C left in broken ligands by its first dose": [12, 15, 18, 19, 19, 20, 20], "at_400_°C_where_the_cycles_give_no_growth": {"left_on_each_nm2": {"Si*": 15, "cyclo[CCCHCHCH]*": 3.8, "C2*": 0.22}, "most_limiting_step": "None was found within a few cycles, but making CHC* + H* → C2H2* ten times faster both ways helps later. Over the last 20 of 200 more cycles the mean growth is 0.00043 with that haste, and 4.1e-05 without. No other step was followed so long."}}, "r²SCAN+rVV10": {"outcomes": {"50 to 500 °C": "no growth of Ni2Si, with solid C favoured", "525 to 650 °C": "self-limited growth, off the film's composition, with solid C favoured"}, "°C": [100, 150, 200, 250, 300, 350, 400], "Ni in a cycle": [0.13, 0, 0, 0, 0, 0, 0], "Si in a cycle": [0.26, 0, 0, 0, 0, 0, 0], "Ni from the precursor alone, with no sink for its carbon": [0.0058, 0, 0, 0, 0, 0, 0], "Ni from the precursor alone, if its residues can form solids, and its carbon graphite, with no barrier": [0.0058, 0, 0, 0, 0, 0, 0.011], "still_changing_in_the_last_cycle": "75 to 125 and 475 °C", "earlier_cycles_that_did_grow_where_the_last_doesn't,_if_ten_or_more": {"125 °C": 38}, "C left in broken ligands by its first dose": [13, 14, 15, 17, 18, 19, 19], "at_400_°C_where_the_cycles_give_no_growth": {"left_on_each_nm2": {"Si*": 15, "cyclo[CCCHCHCH]*": 3.8, "C2*": 0.084}, "most_limiting_step": "None was found within a few cycles, but making CHCHC* → CHC* + CH* ten times faster both ways helps later. Over the last 20 of 200 more cycles the mean growth is 0.00027 with that haste, and 3.2e-05 without. No other step was followed so long."}}, "optB88-vdW": {"outcomes": {"50 to 650 °C": "no growth of Ni2Si, with solid C favoured"}, "°C": [100, 150, 200, 250, 300, 350, 400], "Ni in a cycle": [0, 0, 0, 0, 0, 0, 0], "Si in a cycle": [0, 0, 0, 0, 0, 0, 0], "Ni from the precursor alone, with no sink for its carbon": [0.014, 0, 0, 0, 0, 0, 0], "Ni from the precursor alone, if its residues can form solids, and its carbon graphite, with no barrier": [0.014, 0, 0, 0, 0, 0, 0.021], "still_changing_in_the_last_cycle": "75 °C", "earlier_cycles_that_did_grow_where_the_last_doesn't,_if_ten_or_more": {"75 °C": 17}, "C left in broken ligands by its first dose": [11, 15, 19, 21, 21, 21, 21], "at_400_°C_where_the_cycles_give_no_growth": {"left_on_each_nm2": {"Si*": 15, "cyclo[CCCHCHCH]*": 4.0, "C2*": 0.099}, "most_limiting_step": "The face is still slowly filling with C, of which the doses remove less than they bring."}}, "RPBE": {"outcomes": {"50 °C": "no growth of Ni2Si", "75 to 650 °C": "no growth of Ni2Si, with solid C favoured"}, "°C": [100, 150, 200, 250, 300, 350, 400], "Ni in a cycle": [0.11, 0, 0, 0, 0, 0, 0], "Si in a cycle": [0.21, 0, 0, 0, 0, 0, 0], "Ni from the precursor alone, with no sink for its carbon": [0.029, 0, 0, 0, 0, 0, 0], "Ni from the precursor alone, if its residues can form solids, and its carbon graphite, with no barrier": [0.029, 0, 0, 0, 0, 0, 0.0054], "still_changing_in_the_last_cycle": "50 to 125 and 500 °C", "earlier_cycles_that_did_grow_where_the_last_doesn't,_if_ten_or_more": {"75 °C": 40, "100 °C": 48}, "C left in broken ligands by its first dose": [5.8, 9.4, 12, 11, 10, 10, 10], "at_400_°C_where_the_cycles_give_no_growth": {"left_on_each_nm2": {"Si*": 15, "cyclo[CCCHCHCH]*": 2.2, "C2*": 0.28}, "most_limiting_step": "The face is still slowly filling with C, of which the doses remove less than they bring."}}, "rev-vdW-DF2, if every adsorbate crowds every other": {"50 to 75 °C": "no growth of Ni2Si", "100 °C": "self-limited growth, off the film's composition", "125 °C": "self-limited growth, off the film's composition; a dose converts or removes nearly all of the main solid within reach, so the amounts may depend on that assumed depth", "150 to 375 °C": "no growth of Ni2Si", "400 to 425 °C": "no growth of Ni2Si; the precursor by itself deposits more if its residues can form Ni3C (which is unstable to its elements at 300 °C, and so stands for an impure film)", "450 to 500 °C": "no growth of Ni2Si", "525 °C": "no growth of Ni2Si; the precursor by itself deposits more if its residues can form Ni3C (which is unstable to its elements at 300 °C, and so stands for an impure film)", "550 °C": "no growth of Ni2Si", "575 to 600 °C": "no growth of Ni2Si; the precursor by itself deposits more if its residues can form Ni3C (which is unstable to its elements at 300 °C, and so stands for an impure film)", "625 to 650 °C": "no growth of Ni2Si"}}, "one_simulated_cycle": {"about": "Cycle 34 of rev-vdW-DF2's simulation at 525 °C, on each nm². Only the largest amounts are given.", "doses": [{"dose": "Ni(CH2CHCH2)Cp", "gases_given_off_less_taken_up": {"H2(g)": 0.59, "C2H2(g)": 0.56, "Ni(CH2CHCH2)Cp(g)": -0.54, "CH3CHCH2(g)": 0.0088, "CH2CCH2(g)": 0.0083}, "left_after_its_purge": {"Si*": 14, "C2*": 5.6, "cyclo[CCCHCHCH]*": 1.2}, "change_in_solids": {"NiSi2(s)": 0.41, "NiSi(s)": 0.12}}, {"dose": "SiH3N(CH3)2", "gases_given_off_less_taken_up": {"H2(g)": 2.1, "C2H2(g)": 1.6, "SiH3N(CH3)2(g)": -1.1, "CH3NCH2(g)": 1.1, "HCN(g)": 0.019}, "left_after_its_purge": {"Si*": 15, "C2*": 6.5, "cyclo[CCCHCHCH]*": 0.2}, "change_in_solids": {"NiSi2(s)": 0.14, "NiSi(s)": -0.12}}]}, "simulated_window_up_to_400_°C": {"rev-vdW-DF2": "none", "r²SCAN+rVV10": "none", "optB88-vdW": "none", "RPBE": "none", "agreement": "No functional has one.", "rev-vdW-DF2, if every adsorbate crowds every other": "none"}}